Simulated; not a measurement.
{"property": "hyperfine couplings of a paramagnetic defect, as ESR and ENDOR would see them", "host": "anatase TiO₂", "formula": "TiO2", "defect": "Mg on a site of Ti", "symbol": "Mg_Ti", "charge": -1, "spin_S": "1/2", "method": "Every coupling is calculated by DFT, and not measured, in the plane-wave PAW program VASP 6.6.1 (a patched build), with the tensors as in Szász, Hornos, Marsman and Gali (Phys. Rev. B 88, 075202). Each is under its method's name: the screened hybrid HSE06; DD-PBE0, an unscreened hybrid with a share of 1/ε∞ = 0.166 of exact exchange (with ε∞ from r²SCAN in our DFT code); the meta-GGA r²SCAN; or the GGA PBEsol. With less exact exchange a trapped carrier tends to spread further. The cell has 162 sites, on r²SCAN's lattice from our DFT code, with the Γ point alone, a cutoff of 405 eV and the PAW files Mg_pv, O and Ti_sv. The starting structure and the spin came from an earlier search over sites, shapes and spins, in r²SCAN and HSE06 in our DFT code. HSE06 relaxed it at that spin, aiming at forces under 0.05 eV/Å. Each method was then made self-consistent at that one structure and spin, from HSE06's orbitals. The contact term includes VASP's perturbative term for the core's polarisation at O and Ti, which VASP finds with a GGA's potential in every method. It leaves out the frozen core's polarisation at Mg. The calculation is scalar-relativistic, with no spin–orbit coupling, and so has no g shift and no orbital term. It has no vibrations either. Nuclear spins, moments and abundances are from EasySpin's table, after Stone (IAEA INDC(NDS)-0658 and 0650).", "lab_check": "For nuclei other than transition-metal guests' own, the method passed its check against 73 measured couplings of 45 centres: HSE06's median error in a coupling's size was 7%, with 65 within 30%. DD-PBE0's was 7%, r²SCAN's 10% and PBEsol's 19%. HSE06's median error in 16 measured quadrupole couplings' sizes was 8%, and 58 of 71 centres had the point group of their source's model. Signs weren't checked, and many of the measured values were read from abstracts or from others' tables. Another 8 measured centres have no finished calculation.", "known_error": "In tests in HSE06 on a few centres, the largest coupling of the atom with the most spin changed by up to 7% in a cell twice as large (5 centres, in SiC, AlN, Si₃N₄ and HfO₂), by up to 3% with a higher cutoff and finer grids (9 centres), and by under 1% when relaxed further (10). In the first two of those tests, weaker couplings changed by up to 11% and 6%. All of those were at the Γ point. For five more centres in smaller cells of InGaZnO₄, In₂O₃ and ZnO, three of them at a mean-value point, the higher cutoff and finer grids changed none by over 4%. In narrower gaps the spin reaches further, and the errors are larger: for Se⁺ in Si, in PBEsol, 512 sites on a mesh changed the nearest Si's coupling by about 20%, and a weaker one by over a factor of two. Each PAW file was tested on a few small radicals or free ions, against all-electron X2C in PySCF in the same functional, with the coupling's operator by our own code. Each isotope below has VASP's error in a for the worst test with s-like spin, and for the worst with pure p or d spin, whose a comes from polarisation alone, where there was such a test. Those errors are percentages of the all-electron HSE06 value, and a positive one lies on the side away from zero. With p or d spin, much of r²SCAN's and PBEsol's difference from HSE06 in a is this error in the core's treatment, so b and the atoms' spins compare the functionals more fairly. The field gradients weren't tested in that way. Quadrupole couplings of B, Zn, Ga, Ge and In may be somewhat off. Searching 61 defects again, with three times the random moves, found a lower state at 7 of their 183 stable charges (4%).", "definitions": "Couplings are for H = S·A·I, with the state's whole spin S, and include the sign of the isotope's magnetic moment. The isotropic part a is the contact term. The axial part b is half of the dipolar principal value of largest size, so an axial tensor has a + 2b along its axis and a − b across it. At g = 2, 28.0 MHz splits a line by 1 mT. Vzz is the electric field gradient's principal value of largest size, and η is |Vxx − Vyy|/|Vzz|. In the methods other than HSE06, b and Vzz are from the principal values whose axes lie nearest to HSE06's. An atom's spin is the net spin, in electrons, of all the space that is nearer to it than to any other atom, so a vacancy's is shared among its neighbours. The parts by angular momentum are those within its PAW sphere, which misses much of a diffuse orbital and can take in some of a neighbour's. Places are in Å from the defect's middle. They and the axes are in the Cartesian frame of the primitive cell below. A small v is a vacancy.", "notes": ["In the search this charge was never the lowest, at any Fermi level in the gap, so it would be seen only out of equilibrium, as after light or irradiation."], "structure_in_HSE06": {"in_words": "One Mg lies on a 6-fold site of Ti, with 6 O at 2.01 to 2.18 Å.", "atoms_as_element_x_y_z_spin": ["Mg 0.00 0.00 0.00 0.00", "O 0.00 -1.95 -0.46 0.00", "O 0.00 1.96 -0.46 0.00", "O -1.98 0.00 0.49 0.00", "O 1.98 0.00 0.50 0.00", "O 0.00 0.00 -2.10 0.00", "O 0.00 0.00 2.17 0.89"]}, "spin_on_all_atoms_by_element": {"HSE06": {"Mg": 0.0, "O": 1.06, "Ti": -0.06}, "DD-PBE0": {"Mg": 0.0, "O": 1.06, "Ti": -0.06}, "r²SCAN": {"Mg": 0.0, "O": 1.06, "Ti": -0.06}, "PBEsol": {"Mg": 0.0, "O": 1.06, "Ti": -0.06}}, "isotopes": {"²⁵Mg": {"I": "5/2", "γ/2π_MHz/T": -2.608, "Q_barn": 0.199, "natural_abundance_percent": 10.0, "tests_on_radicals": {"with s-like spin": {"all_electron_a_in_HSE06_MHz": -177, "VASP's_error_percent": {"HSE06": 0, "r²SCAN": -6, "PBEsol": 0}}, "VASP's_error_in_b_in_HSE06_percent": 1}}, "¹⁷O": {"I": "5/2", "γ/2π_MHz/T": -5.774, "Q_barn": -0.0256, "natural_abundance_percent": 0.038, "tests_on_radicals": {"with s-like spin": {"all_electron_a_in_HSE06_MHz": -275, "VASP's_error_percent": {"HSE06": 3, "r²SCAN": 15, "PBEsol": 6}}, "with pure p spin": {"all_electron_a_in_HSE06_MHz": -58.8, "VASP's_error_percent": {"HSE06": 5, "r²SCAN": 69, "PBEsol": 19}}, "VASP's_error_in_b_in_HSE06_percent": 2}}, "⁴⁷Ti": {"I": "5/2", "γ/2π_MHz/T": -2.404, "Q_barn": 0.302, "natural_abundance_percent": 7.44, "tests_on_radicals": {"with pure d spin": {"all_electron_a_in_HSE06_MHz": 54.8, "VASP's_error_percent": {"HSE06": 21, "r²SCAN": -7}}, "with s-like spin": {"all_electron_a_in_HSE06_MHz": -40.1, "VASP's_error_percent": {"HSE06": -18, "r²SCAN": 28, "PBEsol": -20}}, "VASP's_error_in_b_in_HSE06_percent": 6}}}, "about_the_shells": "No symmetry was imposed on the runs. The approximate point group has those of the crystal's operations that keep the nearby atoms within 0.07 Å (0.2 Å in a flexible network, if its bonds match), and the main spins and their couplings within 15%, in HSE06 or on a mesh if one was run. Spins and tensors are averaged over it, since the supercell and its k-point often have less symmetry than the defect. Where they split like nuclei by more than that, the group found is too low. A shell is the nuclei of one element that lie about as far from the defect's middle and whose principal values match within about 5% of the largest, by symmetry or by chance. Its values are their mean, and its place, neighbours and axis are those of one of them. Only the defect's own atoms, those with the most spin and the most strongly coupled are given, and none that lies nearly as close to the defect's image in the next cell. The values are for one frozen structure, whose spin can be gathered on fewer atoms than ESR finds. A real centre that hops or tunnels between like distortions shows their average, and one on another of the host's sites may differ.", "approximate_point_group": "C2v", "shells": [{"nucleus": "²⁵Mg", "count": 1, "role": "the defect's own", "place_Å": "0.00 0.00 0.00", "from_the_nearest_atom_with_the_most_spin_Å": 2.18, "neighbours": "6 O at 2.01 to 2.18 Å", "spin_on_each_atom": {"HSE06": -0.002, "DD-PBE0": -0.002, "r²SCAN": -0.002, "PBEsol": -0.001}, "spin_in_its_sphere_in_HSE06": {"s": -0.001, "p": -0.001}, "isotropic_a_MHz": {"HSE06": 1.48, "DD-PBE0": 1.45, "r²SCAN": 1.47, "PBEsol": 1.48}, "axial_b_MHz": {"HSE06": -0.26, "DD-PBE0": -0.26, "r²SCAN": -0.22, "PBEsol": -0.22}, "principal_values_in_HSE06_MHz": [1.76, 1.73, 0.96], "axis_of_b_in_HSE06": "0.00 0.00 1.00", "quadrupole_coupling_eQVzz/h_MHz": {"HSE06": 4.97, "DD-PBE0": 4.72, "r²SCAN": 4.88, "PBEsol": 3.87}, "η_in_HSE06": 0.74}, {"nucleus": "¹⁷O", "count": 1, "role": "the one with the most spin in HSE06", "place_Å": "0.00 0.00 2.18", "neighbours": "2 Ti at 2.07 Å and 1 Mg at 2.18 Å", "spin_on_each_atom": {"HSE06": 0.894, "DD-PBE0": 0.859, "r²SCAN": 0.838, "PBEsol": 0.709}, "spin_in_its_sphere_in_HSE06": {"s": 0.013, "p": 0.707}, "isotropic_a_MHz": {"HSE06": -49.0, "DD-PBE0": -41.8, "r²SCAN": -98.4, "PBEsol": -26.5}, "core's_part_of_a_in_HSE06_MHz": 112, "axial_b_MHz": {"HSE06": -131, "DD-PBE0": -126, "r²SCAN": -124, "PBEsol": -103}, "principal_values_in_HSE06_MHz": [-310, 82.5, 80.6], "axis_of_b_in_HSE06": "0.00 1.00 0.00", "quadrupole_coupling_eQVzz/h_MHz": {"HSE06": -14.8, "DD-PBE0": -14.2, "r²SCAN": -13.8, "PBEsol": -11.0}, "η_in_HSE06": 0.3}, {"nucleus": "¹⁷O", "count": 4, "place_Å": "1.86 -1.87 2.80", "from_the_nearest_atom_with_the_most_spin_Å": 2.71, "neighbours": "3 Ti at 1.93 to 1.99 Å", "spin_on_each_atom": {"HSE06": 0.036, "DD-PBE0": 0.042, "r²SCAN": 0.047, "PBEsol": 0.064}, "spin_in_its_sphere_in_HSE06": {"s": 0.001, "p": 0.032}, "isotropic_a_MHz": {"HSE06": -9.14, "DD-PBE0": -8.62, "r²SCAN": -11.5, "PBEsol": -7.4}, "core's_part_of_a_in_HSE06_MHz": 5.27, "axial_b_MHz": {"HSE06": -6.38, "DD-PBE0": -7.35, "r²SCAN": -8.03, "PBEsol": -10.1}, "principal_values_in_HSE06_MHz": [-21.9, -2.85, -2.68], "axis_of_b_in_HSE06": "0.88 -0.41 0.25", "quadrupole_coupling_eQVzz/h_MHz": {"HSE06": -1.2, "DD-PBE0": -1.13, "r²SCAN": -1.02, "PBEsol": -1.09}, "η_in_HSE06": 0.72}, {"nucleus": "⁴⁷Ti", "count": 2, "place_Å": "-2.06 0.00 2.39", "from_the_nearest_atom_with_the_most_spin_Å": 2.07, "neighbours": "6 O at 1.84 to 2.07 Å", "spin_on_each_atom": {"HSE06": -0.023, "DD-PBE0": -0.023, "r²SCAN": -0.025, "PBEsol": -0.022}, "spin_in_its_sphere_in_HSE06": {"s": -0.001, "p": -0.003, "d": -0.022}, "isotropic_a_MHz": {"HSE06": 3.35, "DD-PBE0": 3.06, "r²SCAN": 4.97, "PBEsol": 2.67}, "core's_part_of_a_in_HSE06_MHz": -1.17, "axial_b_MHz": {"HSE06": -0.19, "DD-PBE0": -0.19, "r²SCAN": -0.23, "PBEsol": -0.14}, "principal_values_in_HSE06_MHz": [3.6, 3.48, 2.97], "axis_of_b_in_HSE06": "-0.03 0.00 1.00", "quadrupole_coupling_eQVzz/h_MHz": {"HSE06": 17.5, "DD-PBE0": 16.8, "r²SCAN": 16.4, "PBEsol": 14.4}, "η_in_HSE06": 0.49}], "agreement_between_methods": {"about": "Each is against HSE06. The overlap is 1 − Σ|s − s′|/Σ(|s| + |s′|) over all atoms, and is 1 where their spins are the same. The counts and the mean are over the shells above that have a principal value of 5 MHz or more in HSE06, and the mean is of the changes' sizes, in the principal value whose axis lies nearest to that of HSE06's largest.", "DD-PBE0": {"overlap_of_the_atoms'_spins": 0.97, "shells_with_the_same_sign_of_a": "2 of 2", "same_strongest_shell": true, "mean_change_in_the_largest_principal_value_percent": 6}, "r²SCAN": {"overlap_of_the_atoms'_spins": 0.94, "shells_with_the_same_sign_of_a": "2 of 2", "same_strongest_shell": true, "mean_change_in_the_largest_principal_value_percent": 19}, "PBEsol": {"overlap_of_the_atoms'_spins": 0.83, "shells_with_the_same_sign_of_a": "2 of 2", "same_strongest_shell": true, "mean_change_in_the_largest_principal_value_percent": 26}}, "host_crystal": {"space_group": "I4_1/amd", "primitive_cell_Å": ["-3.7775 0.0000 0.0000", "0.0000 -3.7775 0.0000", "1.8888 1.8888 4.7904"], "supercell_matrix": [[2, -1, 2], [1, -2, -2], [4, 1, 1]], "nearest_image_Å": 12.8}, "run_times": ["a rough start in PBEsol or PBEsol+U, an HSE06 relaxation, and the couplings in HSE06 and then in the three other methods, in VASP (162 atoms): 10,068 s on 16 vCPUs (AMD EPYC)."]}